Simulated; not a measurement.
{"formula": "Mn2AgAl3", "space_group": "P4/mmm", "property": "relaxed structure and formation energy", "method": {"name": "r²SCAN", "program": "dft", "known_error": "On magnetic metals in our tests, it missed measured formation enthalpies by 0.08 eV per atom and volumes by 2% on average. Its competing phases and elements may have used any of our builds. Put on one zero, their energies agreed within 0.13 meV per atom in nine of ten, but about one magnetic run in fifty ended in another state."}, "notes": ["A learned potential took the relaxation's first steps, and DFT finished it. No distortion of lower symmetry was looked for, except any that an order of spins or orbitals brings, so the crystal may be unstable against one.", "The hull is built from a list of measured and predicted phases of these elements, in the same method. Most of those were relaxed by a learned potential and then loosely by DFT, which in a few left the potential's cell as it was.", "In our tests the cohesive energies of 22 transition metals missed by 0.4 eV per atom on average, and a compound carries its elements' errors in proportion.", "The states at the Fermi level are averaged over about 0.1 eV.", "A label such as Al1 counts that element's sites, in the structure's order.", "The formation energy is relative to antiferromagnetic δ-Mn (lower in r²SCAN than its usual form), fcc Ag and fcc Al.", "Our list of phases has no other structure of this formula, so none was compared.", "r²SCAN can give a metal moments that are too large, or that the real one lacks, and can choose the wrong order.", "r²SCAN's large moments on Mn made several metals' volumes over 5% too large in our tests."], "values": {"formation_energy_eV_per_atom": -0.23, "energy_above_hull_meV_per_atom": 19, "cohesive_energy_eV_per_atom": 3.58, "band_gap_eV": 0.0, "states_at_fermi_level_per_eV_per_atom": 0.34, "unenhanced_sommerfeld_coefficient_mJ_per_K2_per_mol_of_atoms": 0.8, "density_g_per_cm3": 5.66, "volume_Å3_per_atom": 14.6, "magnetic_order": "antiferromagnetic", "kind_of_order_is_decided_in_this_method": true, "net_moment_μB_per_formula_unit": 0.0, "dimensions_of_bonding": 3, "is_polar": false, "nearest_neighbours_Å": {"Mn–Al": 2.63, "Ag–Ag": 2.81}, "neighbours": {"Mn": "8 Al (4 at 2.63 and 4 at 2.66 Å) and 4 Mn at 2.81 Å [cuboctahedron]", "Ag": "4 Ag at 2.81 Å and 8 Al at 2.85 Å [cuboctahedron]", "Al1": "8 Mn at 2.66 Å and 4 Al at 2.81 Å [cuboctahedron]", "Al2": "4 Mn at 2.63 Å, 4 Al at 2.81 Å and 4 Ag at 2.85 Å [cuboctahedron]"}, "shortest_distances_of_other_pairs_Å": {"Mn–Ag": 3.77}, "lowest_mixture_of_other_formulas": [{"formula": "Mn3Al5", "space_group": "I4/mmm", "share_of_atoms": 0.5, "formation_energy_eV_per_atom": -0.283, "structure_is_from": "Alexandria"}, {"formula": "MnAl", "space_group": "P4/mmm", "share_of_atoms": 0.292, "formation_energy_eV_per_atom": -0.324, "structure_is_from": "the Materials Project"}, {"formula": "Ag4Al", "space_group": "P2_13", "share_of_atoms": 0.208, "formation_energy_eV_per_atom": -0.062, "structure_is_by_analogy": true}], "energy_above_that_mixture_meV_per_atom": 19}, "structure": {"cell": {"a": 2.812, "c": 11.074}, "sites": [["Mn", "2g", 0, 0, 0.3406], ["Ag", "1a", 0, 0, 0], ["Al", "1d", 0.5, 0.5, 0.5], ["Al", "2h", 0.5, 0.5, 0.1847]], "relaxed_in": "r²SCAN", "before_relaxation": {"source": "a calculated one from the Alexandria database", "space_group": "P4/mmm", "cell": {"a": 2.79, "c": 11.021}, "sites": [["Mn", "2g", 0, 0, 0.3451], ["Ag", "1a", 0, 0, 0], ["Al", "1d", 0.5, 0.5, 0.5], ["Al", "2h", 0.5, 0.5, 0.1937]]}}, "run_times": {"relaxation_and_ground_state": ["The learned potential PET-OMat, first guess at the structure, which DFT may not use (6 atoms): 10 s on 4 vCPUs (AMD EPYC).", "r²SCAN single point, 18 runs: from 6 s (6 atoms, 128 k-points, spin-polarised) to 22 s (12 atoms, 200 k-points, spin-polarised, light settings) on 4 vCPUs (AMD EPYC), summing to 4.5 min.", "r²SCAN single point (24 atoms, 128 k-points, spin-polarised, light settings): 15 s on 16 vCPUs (AMD EPYC).", "r²SCAN relaxation, 4 runs (spin-polarised): from 8 s (12 atoms, 243 k-points, 4 steps) to 10 s (12 atoms, 256 k-points, 8 steps) on 16 vCPUs (AMD EPYC), summing to 37 s.", "r²SCAN single point with band energies (6 atoms, 972 k-points, bands at 241 k-points, spin-polarised): 13 s on 16 vCPUs (AMD EPYC).", "Together these used 36 vCPU-minutes."]}}